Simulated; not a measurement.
{"formula": "CuHg2InS4", "space_group": "Pmn2_1", "property": "plasma frequency and Fermi velocity", "method": {"name": "r²SCAN", "program": "The DFT code and BoltzTraP2 26.3.1", "known_error": "In our tests on 28 metals, its plasma frequencies missed the measured ones by 13% in the median and were mostly too high, most of all in the magnets Fe and FeSn, at 1.7 and 2.6 times the measured."}, "notes": ["The remaining notes are on the crystal's structure and ground state.", "r²SCAN puts Cu's and Ag's filled d levels too high, so such a compound's gap is typically 0.6 to 1.1 eV too narrow, and can close."], "caution": "Some of these results are doubtful; see the notes after them.", "structure": {"cell": {"a": 8.021, "b": 7.059, "c": 6.649}, "sites": [["Cu", "2a", 0, 0.162, 0], ["Hg", "4b", 0.249, 0.3319, 0.4945], ["In", "2a", 0, 0.8377, 0.4981], ["S", "2a", 0, 0.1578, 0.6539], ["S", "2a", 0, 0.8601, 0.1242], ["S", "4b", 0.2359, 0.3201, 0.1073]], "relaxed_in": "r²SCAN", "starting_structure": "a calculated one from the Alexandria database"}, "values": {"plasma_frequency_eV": null, "rms_fermi_velocity_1e5_m_per_s": null, "resistivity_times_mean_free_path_1e-16_ohm_m2": null}, "ground_state": {"method": "r²SCAN", "program": "dft", "energy_above_hull_meV_per_atom": 15, "magnetic_order": "none"}, "notes_on_the_results": {"notes": ["BoltzTraP2 interpolated the bands from 1700 irreducible k-points. The sums over the Fermi surface are at 300 K, without spin–orbit coupling. The plasma frequency is Drude's, unscreened. All electrons are taken to have one mean free path λ, which isn't calculated. Correlations that make electrons heavier are left out. The figures below failed a check, so they are only a guide, and aren't given as values.", "The plasma frequency is 0.18 eV along b, 0.18 along a and 0.17 along c, with a root mean square of 0.18. The root-mean-square velocity is 4.27 × 10⁵ m/s.", "The resistivity times λ is 9000 × 10⁻¹⁶ Ω m² along b, 9600 along a and 10000 along c, with a harmonic mean of 9600. A product of over 999 isn't given as a value, since it is only rough, and the k-mesh's noise can make it far too low.", "With under 0.02 states per eV and atom at the Fermi level the sums are unsure, since the k-meshes may miss or misjudge such small pockets of carriers. The valence and conduction bands overlap by next to nothing, if at all, so the number of carriers depends strongly on the temperature.", "These figures aren't quite converged: between the two densest k-meshes that were used, the lowest, the middle and the highest plasma frequency differ by 0.01, 0.01 and 0.01 eV, and their root mean square by 6%.", "A plasma frequency under 0.2 eV may be mostly the k-mesh's noise.", "These figures fail our check of the slopes at some points, where the interpolated ones are about 12% too steep."]}, "run_times": {"this_property": ["r²SCAN single point with band energies, 10 runs (16 atoms, 120 k-points): from 30 s (bands at 45 k-points) to 5.2 min (bands at 850 k-points) on 16 vCPUs (AMD EPYC), summing to 21 min.", "BoltzTraP2, band interpolation and Boltzmann transport, 5 runs (16 atoms, 5 bands): from 2 s (45 irreducible k-points) to 16 s (1,700 irreducible k-points) on 4 vCPUs (AMD EPYC), summing to 27 s.", "Together these used 5.5 vCPU-hours."]}}